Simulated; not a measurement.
{"formula": "LaNbO4", "space_group": "Cmc2_1", "property": "band gap under pressure", "method": {"name": "r²SCAN, from cells of slightly less and more volume with the shape and atoms relaxed, at 0 K", "program": "dft", "known_error": "In our tests of r²SCAN on nine mostly stiff crystals without moments, the gap's dE/d ln V was on average 1.0 eV from the measured one and its dE/dP 7 meV per GPa, though a soft crystal's error per GPa can be many times that."}, "notes": ["The remaining notes are on the crystal's structure and ground state.", "In a wide-gap oxide of Ti, V, Nb, Ta, Mo or W, the gap in r²SCAN is typically 0 to 15% below the measured edge of absorption, by our tests."], "caution": "Some of these results are doubtful; see the notes after them.", "structure": {"cell": {"a": 3.947, "b": 14.639, "c": 5.682}, "sites": [["La", "4a", 0, 0.1702, 0], ["Nb", "4a", 0, 0.4148, 0.0497], ["O", "4a", 0, 0.0861, 0.5923], ["O", "4a", 0, 0.2998, 0.2585], ["O", "4a", 0, 0.3377, 0.7868], ["O", "4a", 0, 0.4682, 0.4037]], "relaxed_in": "r²SCAN", "starting_structure": "a calculated one from the Alexandria database"}, "values": {"gap_slope_with_pressure_meV_per_GPa": null, "gap_slope_with_log_volume_eV": null, "least_direct_gap_slope_with_log_volume_eV": null, "hydrostatic_bulk_modulus_GPa": 120}, "measured": ["Measured on LaNbO4 (C2/c): bulk modulus 111 GPa."], "ground_state": {"method": "r²SCAN", "program": "dft", "energy_above_hull_meV_per_atom": 33, "band_gap_eV": 3.43, "magnetic_order": "none"}, "notes_on_the_results": {"notes": ["With 2% less and more volume (steps of 0.02 in ln V), and the shape and atoms relaxed, the pressure changes by +2.54 and −2.28 GPa, which is a bulk modulus of 120 GPa. Each 1% of volume changes a by 0.10%, b by 0.64% and c by 0.26%.", "The r²SCAN gap changes by −31 meV when squeezed and by −2 meV when stretched. Those make no single slope. The squeezed side alone gives a dE/d ln V of 1.56 eV and the stretched side −0.09, and neither counts as a result.", "The least direct gap changes by −143 meV when squeezed and by +55 meV when stretched. Those make no single slope. The squeezed side alone gives a dE/d ln V of 7.17 eV and the stretched side 2.75, and neither counts as a result.", "Its elastic constants didn't settle whether the structure is mechanically stable, and these results are for it with its symmetry kept.", "The remaining notes are on the crystal's structure and ground state.", "The crystal lies 33 meV per atom above another structure of this formula, a measured one (COD 1525401) in space group C2/c."]}, "run_times": {"this_property": ["r²SCAN relaxation in a fixed cell, 6 runs (12 atoms, 240 k-points): from 15 s (4 steps) to 23 s (7 steps) on 16 vCPUs (AMD EPYC), summing to 1.9 min.", "r²SCAN single point with band energies, 3 runs (12 atoms): from 21 s (60 k-points, bands at 66 k-points) to 22 s (48 k-points, bands at 67 k-points) on 4 vCPUs (AMD EPYC), summing to 64 s.", "Together these used 35 vCPU-minutes."]}}